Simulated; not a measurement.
{"formula": "Ce2VCdAs2O2", "space_group": "P-4m2", "property": "band gap", "method": {"name": "HSE06, without phonons or spin–orbit coupling", "program": "dft", "known_error": "In our tests HSE06 and r²SCAN disagreed on which magnets are half-metals, as on Co₂MnSi and Co₂FeSi, and we have no test of one spin's gap against measurement."}, "notes": ["HSE06 exaggerates a metal's splitting of the spins, and can make a half-metal of one that really has no such gap, or no moments.", "The calculation keeps the crystal's symmetry, so it could miss a gap that needs orbitals or charges to order, or atoms to pair.", "The remaining notes are on the crystal's structure and ground state.", "r²SCAN leaves the 4f electron of trivalent Ce at the Fermi level, which can make an insulator a metal. A partly filled 4f shell has several states in r²SCAN, and a calculation can end in one that is up to 0.1 eV per atom above the lowest.", "r²SCAN can give a metal moments that are too large, or that the real one lacks, and can choose the wrong order."], "caution": "Some of these results are doubtful; see the notes after them.", "structure": {"cell": {"a": 4.101, "c": 9.088}, "sites": [["Ce", "2g", 0, 0.5, 0.3706], ["V", "1a", 0, 0, 0], ["Cd", "1b", 0.5, 0.5, 0], ["As", "2g", 0, 0.5, 0.8135], ["O", "1c", 0.5, 0.5, 0.5], ["O", "1d", 0, 0, 0.5]], "relaxed_in": "r²SCAN", "starting_structure": "a calculated one from the Open Quantum Materials Database"}, "values": {"band_gap_eV": 0.0, "gap_of_one_spin_eV": 2.1}, "ground_state": {"method": "r²SCAN", "program": "dft", "energy_above_hull_meV_per_atom": 75, "band_gap_eV": 0.0, "magnetic_order": "ferromagnetic", "kind_of_order_is_decided_in_this_method": false}, "notes_on_the_results": {"notes": ["It is a half-metal in HSE06: the minority spin has a gap of 2.10 eV, with the Fermi level about 1.0 eV above the gap's lower edge.", "HSE06's state is the lower of two that were found with the d or f orbitals filled differently, by 21 meV per atom.", "In r²SCAN it is a half-metal too.", "The remaining notes are on the crystal's structure and ground state.", "The magnetic order is undecided, since the lowest states are too close to rank with confidence."]}, "run_times": {"this_property": ["HSE06 single point with band energies, 2 runs (8 atoms, 147 k-points, bands at 10 k-points, spin-polarised): 11 to 13 min each on 16 vCPUs (Intel Xeon).", "PBEsol+U single point, 2 runs (8 atoms, 16 k-points, spin-polarised): 21 to 23 s each on 4 vCPUs (Intel Xeon).", "PBEsol+U search for the lowest filling of the orbitals (8 atoms, 16 k-points, spin-polarised, light settings): 7.8 min on 4 vCPUs (Intel Xeon).", "Together these used 7.1 vCPU-hours."]}}